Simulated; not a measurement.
{"formula": "AgInHfS4", "space_group": "Imma", "property": "Seebeck coefficient against doping and temperature", "of": {"carriers": "holes"}, "method": {"name": "Boltzmann equation at a constant relaxation time, on r²SCAN's bands with spin–orbit coupling", "program": "The DFT code and BoltzTraP2 26.3.1", "known_error": "In our tests on 18 doped crystals with gaps under 1 eV in r²SCAN, it missed 76 measured coefficients by 24 μV/K in the median, and nine in ten by under 100."}, "notes": ["BoltzTraP2 interpolated the bands from 230 k-points that symmetry leaves distinct, and misses further points near the edges by about 2 meV.", "Each mass is that of one parabolic band with as many holes and the same conductivity or Seebeck coefficient. Those are of the holes alone, and count the undoped crystal's own among them.", "The values without an axis are for grains of all orientations side by side.", "While one sign of carrier conducts, the coefficient depends on how the relaxation time changes with energy, and not on its length. The second set of values has scattering in proportion to the density of states, which in doped crystals missed measurements by more, nearly always falling short, and sometimes had the wrong sign.", "Doping only moves the Fermi level in the static crystal's bands, which is crude at 10²¹ per cm³. Phonon drag and polarons are left out, and whether the crystal can be so doped or so heated isn't calculated.", "The remaining notes are on the crystal's structure and ground state.", "r²SCAN puts Cu's and Ag's filled d levels too high, so such a compound's gap is typically 0.6 to 1.1 eV too narrow, and can close."], "caution": "Some of these results are doubtful; see the notes after them.", "structure": {"cell": {"a": 7.488, "b": 7.605, "c": 11.055}, "sites": [["Ag", "4e", 0, 0.25, 0.6219], ["In", "4a", 0, 0, 0], ["Hf", "4c", 0.25, 0.25, 0.25], ["S", "8h", 0, 0.0212, 0.2471], ["S", "8i", 0.2347, 0.25, 0.0169]], "relaxed_in": "r²SCAN", "starting_structure": "a calculated one from the Alexandria database"}, "values": {"net_doping_per_cm3": [1e+18, 1e+19, 1e+20, 1e+21], "seebeck_coefficient_microvolt_per_K": {"300 K": [540, 350, 206, 98], "600 K": [708, 511, 320, 148], "900 K": [585, 565, 371, 182]}, "seebeck_coefficient_with_scattering_by_density_of_states_microvolt_per_K": {"300 K": [405, 213, 61, 45], "600 K": [561, 364, 182, 74], "900 K": [-157, 433, 263, 110]}, "seebeck_coefficient_by_axis_microvolt_per_K": {"a": {"300 K": [513, 324, 188, 102], "600 K": [699, 502, 314, 147], "900 K": [660, 561, 366, 178]}, "b": {"300 K": [639, 445, 267, 104], "600 K": [743, 545, 347, 155], "900 K": [527, 579, 384, 188]}, "c": {"300 K": [556, 363, 200, 81], "600 K": [698, 500, 308, 141], "900 K": [499, 561, 368, 184]}}, "conductivity_over_relaxation_time_1e18_per_ohm_m_s": {"300 K": [0.034, 0.33, 2.8, 23], "600 K": [0.024, 0.24, 2.3, 20], "900 K": [0.023, 0.19, 1.9, 17]}, "conductivity_over_relaxation_time_by_axis_1e18_per_ohm_m_s": {"a": {"300 K": [0.064, 0.61, 4.6, 36], "600 K": [0.038, 0.38, 3.6, 31], "900 K": [0.033, 0.3, 2.9, 26]}, "b": {"300 K": [0.014, 0.14, 1.6, 19], "600 K": [0.016, 0.16, 1.6, 16], "900 K": [0.018, 0.15, 1.5, 14]}, "c": {"300 K": [0.025, 0.24, 2.2, 15], "600 K": [0.017, 0.17, 1.6, 13], "900 K": [0.017, 0.13, 1.3, 11]}}, "undoped_seebeck_coefficient_microvolt_per_K": {"600 K": -325, "900 K": -225}, "undoped_seebeck_coefficient_with_scattering_by_density_of_states_microvolt_per_K": {"600 K": -792, "900 K": -537}, "undoped_seebeck_coefficient_by_axis_microvolt_per_K": {"a": {"600 K": 24, "900 K": 4}, "b": {"600 K": -529, "900 K": -326}, "c": {"600 K": -481, "900 K": -359}}, "undoped_conductivity_over_relaxation_time_1e18_per_ohm_m_s": {"600 K": 0.00032, "900 K": 0.016}, "undoped_conductivity_over_relaxation_time_by_axis_1e18_per_ohm_m_s": {"a": {"600 K": 0.00033, "900 K": 0.016}, "b": {"600 K": 0.00034, "900 K": 0.016}, "c": {"600 K": 0.0003, "900 K": 0.015}}, "undoped_carriers_of_each_sign_per_cm3": {"600 K": 3900000000000000.0, "900 K": 2.4e+17}, "fermi_level_below_the_valence_band_top_eV": {"300 K": [-0.09, -0.03, 0.05, 0.15], "600 K": [-0.27, -0.15, -0.02, 0.13], "900 K": [-0.47, -0.3, -0.12, 0.08]}, "conductivity_mass_in_electron_masses": {"300 K": [0.83, 0.86, 1.0, 1.2], "600 K": [1.2, 1.2, 1.2, 1.4], "900 K": [1.5, 1.5, 1.5, 1.7]}, "seebeck_mass_in_electron_masses": {"300 K": [1.4, 1.5, 2.2, 3.5], "600 K": [2.6, 2.7, 2.8, 3.0], "900 K": [2.7, 2.8, 2.8, 2.7]}, "highest_power_factor_over_relaxation_time_1e10_W_per_m_K2_s": {"300 K": 23, "600 K": 44, "900 K": 56}, "doping_at_that_power_factor_per_cm3": {"300 K": 7e+20, "600 K": 8e+20, "900 K": 1e+21}, "seebeck_coefficient_at_that_power_factor_microvolt_per_K": {"300 K": 118, "600 K": 162, "900 K": 182}, "gap_of_these_bands_eV": 0.99}, "ground_state": {"method": "r²SCAN", "program": "dft", "energy_above_hull_meV_per_atom": 17, "magnetic_order": "none"}, "notes_on_the_results": {"notes": ["The undoped crystal's own electrons and holes change the coefficient by 10 μV/K or more up to 10¹⁸ per cm³ at 900 K, and the second set's often at heavier doping and lower temperature too. Those values hang on the gap, and on giving electrons and holes the same relaxation time. r²SCAN usually makes a gap too narrow. HSE06 gives these bands a gap of 1.55 eV.", "The bands have a gap of 0.99 eV, against a gap of 1.00 eV without spin–orbit coupling.", "Within 0.3 eV of their top, the valence bands have maxima at Γ (one valley), at Γ (one valley, 0.07 eV lower), at a point near k = (0.18, 0, 0.01) (2 valleys, 0.12 eV lower), at Γ (one valley, 0.14 eV lower) and further off at other points. Here k is in the reciprocal axes of the conventional cell. Valleys with a barrier of under 15 meV between them count as one.", "The undoped values hang on the gap, and the coefficient above all on the assumption that electrons and holes have the same relaxation time. At 600 K they hold only for a perfect crystal, since a real one's defects can outnumber so few carriers. At 600 K the coefficient can be tens of μV/K off, since the sums count no state over 18 kT from the Fermi level. At 300 K the gap is too wide for the sums to give them.", "The highest power factor is sought among the dopings of 10¹⁷ to 10²¹ per cm³ that give the coefficient the carriers' own sign, and leave the Fermi level within 0.5 eV of the gap. At 900 K it is still rising at one of those limits."]}, "run_times": {"this_property": ["r²SCAN+SOC single point with band energies, 3 runs (14 atoms, 72 k-points): from 20 s (bands at 27 k-points) to 79 s (bands at 126 k-points) on 16 vCPUs (Intel Xeon), summing to 2.7 min.", "BoltzTraP2, band interpolation and Boltzmann transport (14 atoms, 10 bands, 230 irreducible k-points): 3 s on 4 vCPUs (AMD EPYC).", "BoltzTraP2, band interpolation and search for valleys (14 atoms, 10 bands, 230 irreducible k-points): 2 s on 4 vCPUs (AMD EPYC).", "Together these used 44 vCPU-minutes."]}}